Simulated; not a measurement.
{"formula": "SrIr2P2", "space_group": "P3_221", "property": "Bader charges", "method": {"name": "r²SCAN, with Bader's analysis of the density", "program": "our DFT code", "known_error": "In our tests on over 100 crystals, our DFT code's and VASP's mean charges of an element differed by 0.01 e in the median, and by about 0.3 e at most, in perchlorates, where our DFT code's match a calculation with all the electrons."}, "notes": ["Sites are numbered by element in the order of the structure's list, and are given only where an element's atoms differ by 0.05 e or more.", "A Bader charge is not an oxidation state: in a salt it's usually smaller, and in an alloy it also counts how the atoms share the space.", "Our own script averages the atoms' charges, and gives any maximum of the density on a bond between two like atoms of a non-metal or metalloid to those atoms.", "The values leave out spin–orbit coupling.", "The remaining notes are on the crystal's structure and ground state.", "The ground state's two gaps alone don't show whether spin–orbit coupling has inverted the bands.", "With spin–orbit coupling a gap in r²SCAN is usually too narrow, unless the bands are inverted, so it needn't be nearer the real one than the gap without."], "caution": "The crystal's structure or ground state is in some doubt; see the notes after the results.", "values": {"mean_charges_e": {"Sr": 1.44, "Ir": -0.5, "P": -0.22}, "charges_of_unlike_sites_e": {"Ir1": -0.44, "Ir2": -0.57}, "mean_basin_volumes_Å3": {"Sr": 17.5, "Ir": 21.4, "P": 16.4}}, "structure": {"cell": {"a": 6.73, "c": 7.109}, "sites": [["Sr", "3a", 0.3997, 0, "2/3"], ["Ir", "3a", 0.8706, 0, "2/3"], ["Ir", "3b", 0.4902, 0, "1/6"], ["P", "6c", 0.1233, 0.784, 0.0421]], "relaxed_in": "r²SCAN", "starting_structure": "a calculated one from the Materials Project"}, "ground_state": {"method": "r²SCAN", "program": "our DFT code", "energy_above_hull_meV_per_atom": 0, "magnetic_order": "none"}, "notes_on_the_results": {"notes": ["The remaining notes are on the crystal's structure and ground state.", "In r²SCAN, a gap as narrow as this crystal's is often half the real one, or less."]}, "run_times": {"this_property": ["Our DFT code, r²SCAN single point with Bader charges (15 atoms, 144 k-points): 28 s on 4 vCPUs (Intel Xeon)."]}}